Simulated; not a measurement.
{"formula": "TiC", "space_group": "Fm-3m", "property": "the elastic constants, and the bulk, shear and Young's moduli", "method": {"name": "small strains, starting from the crystal as relaxed in PBE+D3", "program": "our DFT code", "run_in": "PBE+D3", "as_run": ["Our DFT code strained the relaxed crystal, in PBE+D3."], "in_general": "The cell is strained slightly along each independent direction, its atoms are relaxed, and the elastic constants are read from the stresses, in the ground state's own method and magnetic order. The moduli are Hill's means for a dense polycrystal at 0 K. They say how a perfect crystal gives at first, and nothing of when it yields or breaks. Our DFT code, VASP or ABINIT gives the forces and stresses, and our own scripts fit the constants to them. Outside our DFT code they also relax the atoms, and they correct VASP's stress for its cutoff."}, "notes": ["Our DFT code strained the relaxed crystal, in PBE+D3."], "values": {"bulk_modulus_in_GPa": 266, "shear_modulus_in_GPa": 193, "Young's_modulus_in_GPa": 466}, "structure": {"cell": {"a": 4.291}, "sites": [["Ti", "4a", 0, 0, 0], ["C", "4b", 0.5, 0.5, 0.5]], "relaxed_in": "PBE+D3", "starting_structure": "a measured one from the Crystallography Open Database"}, "notes_on_the_results": {"notes": ["Elastic constants in GPa (atoms relaxed under strains of about 2%): C₁₁ = 564, C₁₂ = 117, C₄₄ = 175.", "A polycrystal, by Hill's mean: bulk modulus 266 GPa, shear modulus 193 GPa, Young's modulus 466 GPa, Poisson's ratio 0.21."]}, "run_times": {"this_calculation": ["Our DFT code, PBE+D3 relaxation in a fixed cell for the elastic constants, 2 runs (2 atoms, 27×27×27 k-mesh, 1 step): 3 to 7 s each on 16 vCPUs."]}}